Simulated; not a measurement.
{"formula": "CaAs", "space_group": "P-62m", "property": "Seebeck coefficient against doping and temperature", "of": {"carriers": "electrons"}, "method": {"name": "Boltzmann equation at a constant relaxation time, on HSE06's bands with spin–orbit coupling, as our own script fitted them to its levels and r²SCAN's", "program": "The DFT code and BoltzTraP2 26.3.1", "known_error": "In our tests on five undoped semimetals at 300 K, it had the wrong sign in two, and missed the measured coefficients by 8 to 79 μV/K, while it gave another, Fe₂VAl, a false gap of about 1 eV. In later tests with the DFT code on ScAs and WSi₂, whose bands overlap by over 1 eV, it had the right signs, and missed their small coefficients by up to 7 μV/K. In our tests on 16 doped crystals with gaps under 1 eV in r²SCAN, it missed 66 measured coefficients by 20 μV/K in the median, and nine in ten by under 70."}, "notes": ["BoltzTraP2 interpolated the bands from 258 k-points that symmetry leaves distinct, and misses further points near the edges by about 1 meV.", "The undoped values hang on the gap, and the coefficient above all on the assumption that electrons and holes have the same relaxation time. At 300 K they hold only for a perfect crystal, since a real one's defects can outnumber so few carriers.", "Each mass is that of one parabolic band with as many electrons and the same conductivity or Seebeck coefficient. Those are of the electrons alone, and count the undoped crystal's own among them.", "While one sign of carrier conducts, the coefficient depends on how the relaxation time changes with energy, and not on its length. The second set of values has scattering in proportion to the density of states, which in doped crystals missed measurements by more, nearly always falling short, and sometimes had the wrong sign.", "Doping only moves the Fermi level in the static crystal's bands, which is crude at 10²¹ per cm³. Phonon drag and polarons are left out, and whether the crystal can be so doped or so heated isn't calculated."], "caution": "Some of these results are doubtful; see the notes after them.", "values": {"net_doping_per_cm3": [1e+18, 1e+19, 1e+20, 1e+21], "seebeck_coefficient_microvolt_per_K": {"300 K": [-436, -248, -104, -37], "600 K": [-285, -339, -180, -69], "900 K": [-211, -274, -232, -94]}, "seebeck_coefficient_with_scattering_by_density_of_states_microvolt_per_K": {"300 K": [-366, -182, -50, 14], "600 K": [-148, -251, -115, -15], "900 K": [-92, -159, -159, -46]}, "seebeck_coefficient_by_axis_microvolt_per_K": {"a": {"300 K": [-400, -222, -73, -26], "600 K": [246, -143, -121, -29], "900 K": [266, 213, -112, -40]}, "c": {"300 K": [-438, -249, -106, -37], "600 K": [-377, -349, -183, -69], "900 K": [-309, -330, -235, -95]}}, "conductivity_over_relaxation_time_1e18_per_ohm_m_s": {"300 K": [0.15, 1.5, 14, 120], "600 K": [0.49, 1.5, 14, 120], "900 K": [2.0, 2.6, 13, 110]}, "conductivity_over_relaxation_time_by_axis_1e18_per_ohm_m_s": {"a": {"300 K": [0.013, 0.13, 0.91, 2.3], "600 K": [0.11, 0.11, 0.7, 2.0], "900 K": [0.52, 0.41, 0.58, 1.9]}, "c": {"300 K": [0.44, 4.3, 41, 350], "600 K": [1.2, 4.3, 40, 340], "900 K": [5.1, 7.0, 39, 330]}}, "undoped_seebeck_coefficient_microvolt_per_K": {"300 K": -314, "600 K": -229, "900 K": -200}, "undoped_seebeck_coefficient_with_scattering_by_density_of_states_microvolt_per_K": {"300 K": -154, "600 K": -88, "900 K": -83}, "undoped_seebeck_coefficient_by_axis_microvolt_per_K": {"a": {"300 K": 382, "600 K": 287, "900 K": 270}, "c": {"300 K": -494, "600 K": -352, "900 K": -304}}, "undoped_conductivity_over_relaxation_time_1e18_per_ohm_m_s": {"300 K": 0.011, "600 K": 0.43, "900 K": 2.0}, "undoped_conductivity_over_relaxation_time_by_axis_1e18_per_ohm_m_s": {"a": {"300 K": 0.0033, "600 K": 0.12, "900 K": 0.54}, "c": {"300 K": 0.025, "600 K": 1.0, "900 K": 4.9}}, "undoped_carriers_of_each_sign_per_cm3": {"300 K": 4.9e+16, "600 K": 2.2e+18, "900 K": 1.1e+19}, "fermi_level_above_the_conduction_band_bottom_eV": {"300 K": [-0.06, 0.0, 0.11, 0.39], "600 K": [-0.14, -0.07, 0.08, 0.37], "900 K": [-0.16, -0.12, 0.03, 0.35]}, "conductivity_mass_in_electron_masses": {"300 K": [0.18, 0.18, 0.2, 0.24], "600 K": [0.2, 0.2, 0.2, 0.24], "900 K": [0.21, 0.21, 0.21, 0.25]}, "seebeck_mass_in_electron_masses": {"300 K": [0.65, 0.67, 0.81, 1.2], "600 K": [0.79, 0.8, 0.87, 1.2], "900 K": [0.89, 0.89, 0.93, 1.1]}, "highest_power_factor_over_relaxation_time_1e10_W_per_m_K2_s": {"300 K": 17, "600 K": 54, "900 K": 100}, "doping_at_that_power_factor_per_cm3": {"300 K": 2e+20, "600 K": 1e+21, "900 K": 9e+20}, "seebeck_coefficient_at_that_power_factor_microvolt_per_K": {"300 K": -73, "600 K": -69, "900 K": -101}, "with_a_coefficient_of_at_least_100_microvolt_per_K": {"highest_power_factor_over_relaxation_time_1e10_W_per_m_K2_s": {"300 K": 16, "600 K": 51}, "doping_at_that_power_factor_per_cm3": {"300 K": 1e+20, "600 K": 3e+20}, "seebeck_coefficient_at_that_power_factor_microvolt_per_K": {"300 K": -101, "600 K": -120}}, "gap_of_these_bands_eV": 0.27}, "structure": {"cell": {"a": 7.831, "c": 5.884}, "sites": [["Ca", "3f", 0.3156, 0, 0], ["Ca", "3g", 0.6496, 0, 0.5], ["As", "2e", 0, 0, 0.2879], ["As", "4h", "1/3", "2/3", 0.2171]], "relaxed_in": "r²SCAN+rVV10", "starting_structure": "a measured one from the Crystallography Open Database"}, "ground_state": {"method": "r²SCAN+rVV10", "program": "dft", "energy_above_hull_meV_per_atom": 0, "magnetic_order": "none"}, "notes_on_the_results": {"notes": ["The bands are r²SCAN's, corrected by a fit to HSE06's own levels at 36 k-points. Near the edges the fit misses a point that is left out of it by about 2 meV, on average.", "The bands have a gap of 0.27 eV, against next to no gap or overlap in r²SCAN with spin–orbit coupling. HSE06 was made self-consistent on a thin k-mesh, which can widen a narrow gap by about 0.05 eV.", "Within 0.3 eV of their bottom, the conduction bands have minima at A (one valley) and at H (2 valleys, 0.29 eV higher). Valleys with a barrier of under 15 meV between them count as one.", "The undoped crystal's own electrons and holes change the coefficient by 10 μV/K or more up to 10¹⁹ per cm³ at 600 K and up to 10¹⁹ at 900 K, and the second set's often at heavier doping and lower temperature too. Those values hang on the gap, and on giving electrons and holes the same relaxation time.", "The values without an axis are for grains of all orientations side by side. It can conduct under 5% as well in the plane of a and b as it does at best, so the coefficient there is of little use, and a few carriers of the other sign can set it.", "The highest power factor is sought among the dopings of 10¹⁷ to 10²¹ per cm³ that give the coefficient the carriers' own sign, and leave the Fermi level within 0.5 eV of the gap. At 600 K it is still rising at one of those limits. At 300 and 600 K its coefficient is under 100 μV/K in size, so the carriers' own conduction of heat would leave a poor thermoelectric.", "The remaining notes are on the crystal's structure and ground state.", "Learned potentials relaxed some other structures of this formula and put them higher, and DFT didn't calculate them, so one may still be lower.", "In r²SCAN+rVV10, a gap as narrow as this crystal's is often half the real one, or less."]}, "run_times": {"this_property": ["r²SCAN single point, 2 runs (12 atoms): 14 s (36 k-points) and 25 s (441 k-points) on 4 vCPUs (AMD EPYC).", "r²SCAN single point with band energies (12 atoms, 96 k-points, bands at 65 k-points): 18 s on 16 vCPUs (AMD EPYC).", "r²SCAN single point with band energies, 2 runs (12 atoms, 96 k-points): 14 s (bands at 6 k-points) and 22 s (bands at 12 k-points) on 4 vCPUs (AMD EPYC).", "r²SCAN+SOC single point with band energies, 6 runs (12 atoms, 80 k-points): from 19 s (bands at 6 k-points) to 79 s (bands at 90 k-points) on 16 vCPUs (AMD EPYC), summing to 5.2 min.", "Gaussian-process model of a hybrid's correction to the bands, 3 runs: 2 s each on 4 vCPUs (AMD EPYC), summing to 6 s.", "HSE06+SOC single point with band energies, 4 runs (12 atoms, 3×3×3 k-mesh, light settings): from 2.7 min (bands at 6 k-points) to 3.3 min (bands at 9 k-points) on 32 vCPUs (AMD EPYC), summing to 12 min.", "BoltzTraP2, band interpolation and Boltzmann transport (12 atoms, 14 bands, 258 irreducible k-points): 13 s on 4 vCPUs (AMD EPYC).", "BoltzTraP2, band interpolation and search for valleys (12 atoms, 14 bands, 258 irreducible k-points): 9 s on 4 vCPUs (AMD EPYC).", "Together these used 7.9 vCPU-hours."]}}